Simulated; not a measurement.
{"material": "amorphous La₀.₉Si₀.₁O₁.₅₅ on GaN", "family": "amorphous insulators on GaN and silicon carbide", "design": {"channel": "GaN", "host": "La", "guest": "Si", "share": 0.1, "nitrogen": 0}, "what": "one periodic stack of amorphous La₀.₉Si₀.₁O₁.₅₅ and GaN(0001), with two interfaces", "formula": "Ga120La34H18N120O68Si4", "method": "Quenched from the melt with the learned potential PET-MAD, and partly relaxed in r²SCAN with the channel's inner planes held. The barriers use this stack's line-up, HSE06 edges for the channel, and dielectric-dependent PBE0 edges for the vibrating glass. The channel is two mirrored halves, whose backs are capped with hydrogen and face each other across a gap.", "check_against_measurements": {"summary": "Barriers for holes were compared with 18 photoemission values from three groups, mostly of simple oxides on GaN. A change of insulator within one group's values was 0.63 eV off, against 1.03 eV for predicting no change, but among the metal oxides alone it was hardly better than predicting no change. Barriers for electrons failed the same check (1.6 eV off, no better than no change), and oxynitrides, the interface's own dipole and the other properties are unchecked.", "properties": {"barrier for holes": {"bar": "missed, with an error in a change of 0.63 eV, where 0.5 was allowed and predicting no change gives 1.03", "least_change_taken_as_resolved": "0.65 eV"}}, "failed": {"barrier for electrons": "an error in a change of 1.63 eV, against a bar of 0.50 and 1.60 for predicting no change"}}, "known_limit": "Against 12 measured cases on GaN and SiC, ten of this method's conduction edges were within about 0.8 eV, as often high as low. MgO's was about 3 eV too low, and that of an oxide of Al and Ti 1.5 eV too high. So a change in the barrier for electrons between insulators was no better than predicting none.", "caveats": ["By our own rule, a cell is partly crystallised if its cations' strongest Bragg peak is over half a perfect crystal's. Glassy ones have 0.15 to 0.4 of it, and some lie between.", "The hybrid's gaps of these glasses can miss those of real films by about 2 eV either way. Silica's is 9.9 eV against a measured 8.9 (Afanas'ev and Stesmans, 2000), and MgO's barriers on GaN are 2.3 eV for holes and 0.1 for electrons, against a measured 1.2 and 2.8 (Supardan and colleagues, 2019)."], "against_photoemission": "This very pair wasn't compared. In the check's La₂O₃ on GaN, the barrier for holes is 0.97 eV below one group's measured value. This design may miss by another amount.", "quench_ps": 13.8, "partly_crystallised": false, "strongest_bragg_peak_of_the_cations": 0.386, "barriers_ev": {"electrons": 2.413, "holes": -0.13}, "r2scan_gap_at_one_k_point_ev": 1.678, "largest_force_left_ev_angstrom": 0.262, "structure_from_learned_potential": {"lattice_angstrom": [[9.567, 5.524, 0.0], [-9.567, 5.524, 0.0], [0.0, 0.0, 47.191]], "sites_fractional": [["Ga", 0.0048, 0.505, 0.5927], ["Ga", 0.1645, 0.8382, 0.5965], ["Ga", 0.0047, 0.9991, 0.5974], ["Ga", 0.1654, 0.3298, 0.5929], ["Ga", 0.3307, 0.6614, 0.5925], ["Ga", 0.344, 0.1871, 0.5942], ["Ga", 0.4838, 0.4741, 0.592], ["Ga", 0.6629, 0.8278, 0.5866], ["Ga", 0.4923, 0.9944, 0.5958], ["Ga", 0.6746, 0.3314, 0.5965], ["Ga", 0.8321, 0.6645, 0.5965], ["Ga", 0.8326, 0.1652, 0.5864], ["N", 0.1702, 0.6733, 0.5804], ["N", 0.3326, 0.0084, 0.5826], ["N", 0.1662, 0.1649, 0.5809], ["N", 0.3301, 0.4954, 0.5792], ["N", 0.4969, 0.83, 0.5804], ["N", 0.5163, 0.3314, 0.5779], ["N", 0.6569, 0.6559, 0.5825], ["N", 0.8339, 0.9964, 0.5817], ["N", 0.6627, 0.1588, 0.581], ["N", 0.8362, 0.5005, 0.5815], ["N", 0.9949, 0.8318, 0.5814], ["N", 0.9987, 0.3328, 0.5797], ["Ga", 0.1669, 0.6686, 0.5392], ["Ga", 0.3323, 0.001, 0.5405], ["Ga", 0.1669, 0.1658, 0.5395], ["Ga", 0.3331, 0.4997, 0.5383], ["Ga", 0.4976, 0.8333, 0.5384], ["Ga", 0.5018, 0.3321, 0.5379], ["Ga", 0.6661, 0.6627, 0.5391], ["Ga", 0.8359, 0.9998, 0.538], ["Ga", 0.6635, 0.1663, 0.539], ["Ga", 0.8329, 0.4998, 0.5399], ["Ga", 0.9998, 0.8329, 0.5403], ["Ga", 0.0019, 0.3355, 0.538], ["N", 0.0, 0.5, 0.526], ["N", 0.1667, 0.8333, 0.526], ["N", 0.0, 0.0, 0.526], ["N", 0.1667, 0.3333, 0.526], ["N", 0.3333, 0.6667, 0.526], ["N", 0.3333, 0.1667, 0.526], ["N", 0.5, 0.5, 0.526], ["N", 0.6667, 0.8333, 0.526], ["N", 0.5, 0.0, 0.526], ["N", 0.6667, 0.3333, 0.526], ["N", 0.8333, 0.6667, 0.526], ["N", 0.8333, 0.1667, 0.526], ["Ga", 0.0, 0.5, 0.4845], ["Ga", 0.1667, 0.8333, 0.4845], ["Ga", 0.0, 0.0, 0.4845], ["Ga", 0.1667, 0.3333, 0.4845], ["Ga", 0.3333, 0.6667, 0.4845], ["Ga", 0.3333, 0.1667, 0.4845], ["Ga", 0.5, 0.5, 0.4845], ["Ga", 0.6667, 0.8333, 0.4845], ["Ga", 0.5, 0.0, 0.4845], ["Ga", 0.6667, 0.3333, 0.4845], ["Ga", 0.8333, 0.6667, 0.4845], ["Ga", 0.8333, 0.1667, 0.4845], ["N", 0.1667, 0.6667, 0.4709], ["N", 0.3333, 1.0, 0.4709], ["N", 0.1667, 0.1667, 0.4709], ["N", 0.3333, 0.5, 0.4709], ["N", 0.5, 0.8333, 0.4709], ["N", 0.5, 0.3333, 0.4709], ["N", 0.6667, 0.6667, 0.4709], ["N", 0.8333, 1.0, 0.4709], ["N", 0.6667, 0.1667, 0.4709], ["N", 0.8333, 0.5, 0.4709], ["N", 0.0, 0.8333, 0.4709], ["N", 1.0, 0.3333, 0.4709], ["Ga", 0.1667, 0.6667, 0.4294], ["Ga", 0.3333, 1.0, 0.4294], ["Ga", 0.1667, 0.1667, 0.4294], ["Ga", 0.3333, 0.5, 0.4294], ["Ga", 0.5, 0.8333, 0.4294], ["Ga", 0.5, 0.3333, 0.4294], ["Ga", 0.6667, 0.6667, 0.4294], ["Ga", 0.8333, 1.0, 0.4294], ["Ga", 0.6667, 0.1667, 0.4294], ["Ga", 0.8333, 0.5, 0.4294], ["Ga", 0.0, 0.8333, 0.4294], ["Ga", 1.0, 0.3333, 0.4294], ["N", 0.0, 0.5, 0.4159], ["N", 0.1667, 0.8333, 0.4159], ["N", 0.0, 0.0, 0.4159], ["N", 0.1667, 0.3333, 0.4159], ["N", 0.3333, 0.6667, 0.4159], ["N", 0.3333, 0.1667, 0.4159], ["N", 0.5, 0.5, 0.4159], ["N", 0.6667, 0.8333, 0.4159], ["N", 0.5, 0.0, 0.4159], ["N", 0.6667, 0.3333, 0.4159], ["N", 0.8333, 0.6667, 0.4159], ["N", 0.8333, 0.1667, 0.4159], ["Ga", 0.0, 0.5, 0.3744], ["Ga", 0.1667, 0.8333, 0.3744], ["Ga", 0.0, 0.0, 0.3744], ["Ga", 0.1667, 0.3333, 0.3744], ["Ga", 0.3333, 0.6667, 0.3744], ["Ga", 0.3333, 0.1667, 0.3744], ["Ga", 0.5, 0.5, 0.3744], ["Ga", 0.6667, 0.8333, 0.3744], ["Ga", 0.5, 0.0, 0.3744], ["Ga", 0.6667, 0.3333, 0.3744], ["Ga", 0.8333, 0.6667, 0.3744], ["Ga", 0.8333, 0.1667, 0.3744], ["N", 0.1667, 0.6667, 0.3608], ["N", 0.3333, 1.0, 0.3608], ["N", 0.1667, 0.1667, 0.3608], ["N", 0.3333, 0.5, 0.3608], ["N", 0.5, 0.8333, 0.3608], ["N", 0.5, 0.3333, 0.3608], ["N", 0.6667, 0.6667, 0.3608], ["N", 0.8333, 1.0, 0.3608], ["N", 0.6667, 0.1667, 0.3608], ["N", 0.8333, 0.5, 0.3608], ["N", 0.0, 0.8333, 0.3608], ["N", 1.0, 0.3333, 0.3608], ["H", 0.3333, 1.0, 0.3392], ["H", 0.1667, 0.1667, 0.3392], ["H", 0.3333, 0.5, 0.3392], ["H", 0.5, 0.8333, 0.3392], ["H", 0.6667, 0.6667, 0.3392], ["H", 0.6667, 0.1667, 0.3392], ["H", 0.8333, 0.5, 0.3392], ["H", 0.0, 0.8333, 0.3392], ["H", 1.0, 0.3333, 0.3392], ["Ga", 0.9966, 0.4944, 0.9983], ["Ga", 0.165, 0.8285, 0.0104], ["Ga", 0.0028, 0.0015, 0.0051], ["Ga", 0.1691, 0.33, 0.9967], ["Ga", 0.3313, 0.6633, 0.9994], ["Ga", 0.3277, 0.1557, 0.9983], ["Ga", 0.5007, 0.4995, 0.9993], ["Ga", 0.673, 0.8316, 0.002], ["Ga", 0.502, 0.9928, 0.9991], ["Ga", 0.6606, 0.3262, 0.997], ["Ga", 0.8326, 0.6605, 0.0037], ["Ga", 0.8349, 0.1633, 0.9972], ["N", 0.1636, 0.66, 0.0142], ["N", 0.3357, 0.995, 0.0139], ["N", 0.1707, 0.168, 0.0139], ["N", 0.3317, 0.4972, 0.0125], ["N", 0.502, 0.8276, 0.0131], ["N", 0.4955, 0.327, 0.0119], ["N", 0.6666, 0.6624, 0.0148], ["N", 0.8336, 0.0008, 0.0148], ["N", 0.6665, 0.163, 0.0118], ["N", 0.8288, 0.491, 0.013], ["N", 0.9989, 0.8299, 0.0164], ["N", 0.0017, 0.33, 0.0116], ["Ga", 0.1662, 0.6625, 0.0562], ["Ga", 0.3367, 0.0028, 0.0561], ["Ga", 0.1689, 0.1691, 0.0552], ["Ga", 0.3328, 0.4988, 0.0543], ["Ga", 0.5001, 0.8326, 0.0549], ["Ga", 0.5002, 0.333, 0.054], ["Ga", 0.6655, 0.6657, 0.0558], ["Ga", 0.8324, 0.0011, 0.0558], ["Ga", 0.6676, 0.167, 0.0539], ["Ga", 0.8325, 0.4972, 0.0548], ["Ga", 0.9981, 0.8329, 0.0577], ["Ga", 0.0005, 0.332, 0.0537], ["N", 0.0, 0.5, 0.0686], ["N", 0.1667, 0.8333, 0.0686], ["N", 0.0, 0.0, 0.0686], ["N", 0.1667, 0.3333, 0.0686], ["N", 0.3333, 0.6667, 0.0686], ["N", 0.3333, 0.1667, 0.0686], ["N", 0.5, 0.5, 0.0686], ["N", 0.6667, 0.8333, 0.0686], ["N", 0.5, 0.0, 0.0686], ["N", 0.6667, 0.3333, 0.0686], ["N", 0.8333, 0.6667, 0.0686], ["N", 0.8333, 0.1667, 0.0686], ["Ga", 0.0, 0.5, 0.1101], ["Ga", 0.1667, 0.8333, 0.1101], ["Ga", 0.0, 0.0, 0.1101], ["Ga", 0.1667, 0.3333, 0.1101], ["Ga", 0.3333, 0.6667, 0.1101], ["Ga", 0.3333, 0.1667, 0.1101], ["Ga", 0.5, 0.5, 0.1101], ["Ga", 0.6667, 0.8333, 0.1101], ["Ga", 0.5, 0.0, 0.1101], ["Ga", 0.6667, 0.3333, 0.1101], ["Ga", 0.8333, 0.6667, 0.1101], ["Ga", 0.8333, 0.1667, 0.1101], ["N", 0.1667, 0.6667, 0.1236], ["N", 0.3333, 1.0, 0.1236], ["N", 0.1667, 0.1667, 0.1236], ["N", 0.3333, 0.5, 0.1236], ["N", 0.5, 0.8333, 0.1236], ["N", 0.5, 0.3333, 0.1236], ["N", 0.6667, 0.6667, 0.1236], ["N", 0.8333, 1.0, 0.1236], ["N", 0.6667, 0.1667, 0.1236], ["N", 0.8333, 0.5, 0.1236], ["N", 0.0, 0.8333, 0.1236], ["N", 1.0, 0.3333, 0.1236], ["Ga", 0.1667, 0.6667, 0.1651], ["Ga", 0.3333, 1.0, 0.1651], ["Ga", 0.1667, 0.1667, 0.1651], ["Ga", 0.3333, 0.5, 0.1651], ["Ga", 0.5, 0.8333, 0.1651], ["Ga", 0.5, 0.3333, 0.1651], ["Ga", 0.6667, 0.6667, 0.1651], ["Ga", 0.8333, 1.0, 0.1651], ["Ga", 0.6667, 0.1667, 0.1651], ["Ga", 0.8333, 0.5, 0.1651], ["Ga", 0.0, 0.8333, 0.1651], ["Ga", 1.0, 0.3333, 0.1651], ["N", 0.0, 0.5, 0.1787], ["N", 0.1667, 0.8333, 0.1787], ["N", 0.0, 0.0, 0.1787], ["N", 0.1667, 0.3333, 0.1787], ["N", 0.3333, 0.6667, 0.1787], ["N", 0.3333, 0.1667, 0.1787], ["N", 0.5, 0.5, 0.1787], ["N", 0.6667, 0.8333, 0.1787], ["N", 0.5, 0.0, 0.1787], ["N", 0.6667, 0.3333, 0.1787], ["N", 0.8333, 0.6667, 0.1787], ["N", 0.8333, 0.1667, 0.1787], ["Ga", 0.0, 0.5, 0.2201], ["Ga", 0.1667, 0.8333, 0.2201], ["Ga", 0.0, 0.0, 0.2201], ["Ga", 0.1667, 0.3333, 0.2201], ["Ga", 0.3333, 0.6667, 0.2201], ["Ga", 0.3333, 0.1667, 0.2201], ["Ga", 0.5, 0.5, 0.2201], ["Ga", 0.6667, 0.8333, 0.2201], ["Ga", 0.5, 0.0, 0.2201], ["Ga", 0.6667, 0.3333, 0.2201], ["Ga", 0.8333, 0.6667, 0.2201], ["Ga", 0.8333, 0.1667, 0.2201], ["N", 0.1667, 0.6667, 0.2337], ["N", 0.3333, 1.0, 0.2337], ["N", 0.1667, 0.1667, 0.2337], ["N", 0.3333, 0.5, 0.2337], ["N", 0.5, 0.8333, 0.2337], ["N", 0.5, 0.3333, 0.2337], ["N", 0.6667, 0.6667, 0.2337], ["N", 0.8333, 1.0, 0.2337], ["N", 0.6667, 0.1667, 0.2337], ["N", 0.8333, 0.5, 0.2337], ["N", 0.0, 0.8333, 0.2337], ["N", 1.0, 0.3333, 0.2337], ["H", 0.3333, 1.0, 0.2553], ["H", 0.1667, 0.1667, 0.2553], ["H", 0.3333, 0.5, 0.2553], ["H", 0.5, 0.8333, 0.2553], ["H", 0.6667, 0.6667, 0.2553], ["H", 0.6667, 0.1667, 0.2553], ["H", 0.8333, 0.5, 0.2553], ["H", 0.0, 0.8333, 0.2553], ["H", 1.0, 0.3333, 0.2553], ["O", 0.1441, 0.0302, 0.845], ["O", 0.8938, 0.4459, 0.8422], ["O", 0.1163, 0.2438, 0.7121], ["O", 0.3257, 0.4538, 0.7927], ["O", 0.7636, 0.0527, 0.6949], ["O", 0.1008, 0.6744, 0.7936], ["O", 0.3171, 0.6763, 0.9607], ["O", 0.1386, 0.3406, 0.6314], ["Si", 0.1043, 0.1292, 0.8634], ["La", 0.8477, 0.231, 0.8624], ["O", 0.4516, 0.9331, 0.6963], ["La", 0.8368, 0.2329, 0.7316], ["Si", 0.8311, 0.751, 0.7484], ["O", 0.9967, 0.5111, 0.9599], ["O", 0.6969, 0.3131, 0.6341], ["La", 0.1489, 0.9107, 0.8002], ["La", 0.8246, 0.52, 0.9293], ["O", 0.1905, 0.8988, 0.748], ["La", 0.6513, 0.1415, 0.9298], ["O", 0.2596, 0.597, 0.8438], ["O", 0.4899, 0.9702, 0.96], ["La", 0.0812, 0.2774, 0.7961], ["O", 0.7017, 0.2916, 0.7632], ["O", 0.4125, 0.2619, 0.7435], ["La", 0.6287, 0.1067, 0.6672], ["La", 0.4204, 0.295, 0.7924], ["O", 0.3165, 0.6704, 0.7418], ["La", 0.6857, 0.7011, 0.8063], ["O", 0.66, 0.6789, 0.7512], ["La", 0.4733, 0.8253, 0.8616], ["La", 0.6156, 0.0654, 0.7991], ["O", 0.2117, 0.1901, 0.8907], ["La", 0.7903, 0.8023, 0.8779], ["O", 0.4015, 0.3836, 0.6871], ["O", 0.1682, 0.0204, 0.6897], ["La", 0.1499, 0.508, 0.9268], ["O", 0.1786, 0.3191, 0.9569], ["La", 0.8708, 0.4606, 0.7928], ["La", 0.002, 0.1342, 0.9283], ["O", 0.8596, 0.7037, 0.8402], ["La", 0.1032, 0.0502, 0.7357], ["O", 0.0387, 0.5088, 0.6315], ["O", 0.4504, 0.3144, 0.8456], ["La", 0.28, 0.8771, 0.9365], ["O", 0.0364, 0.6337, 0.9041], ["La", 0.396, 0.3188, 0.9345], ["La", 0.3476, 0.4548, 0.8609], ["La", 0.865, 0.4883, 0.6673], ["O", 0.1761, 0.5028, 0.6776], ["O", 0.8649, 0.6229, 0.7497], ["La", 0.3126, 0.6597, 0.7932], ["O", 0.4746, 0.953, 0.633], ["O", 0.8351, 0.1505, 0.9581], ["O", 0.3609, 0.4937, 0.9086], ["O", 0.7225, 0.5602, 0.6875], ["O", 0.7166, 0.8307, 0.9627], ["O", 0.0292, 0.4109, 0.7632], ["La", 0.4343, 0.0573, 0.7366], ["O", 0.8805, 0.8466, 0.7196], ["O", 0.3909, 0.3388, 0.6228], ["O", 0.1228, 0.2634, 0.8447], ["O", 0.9055, 0.8533, 0.7757], ["La", 0.0901, 0.6611, 0.8572], ["La", 0.3022, 0.4734, 0.7191], ["O", 0.9426, 0.0543, 0.8739], ["La", 0.5086, 0.7075, 0.9326], ["O", 0.6578, 0.4797, 0.8028], ["O", 0.0646, 0.7034, 0.687], ["O", 0.6211, 0.2311, 0.7044], ["Si", 0.8626, 0.8358, 0.954], ["La", 0.5542, 0.5519, 0.6599], ["O", 0.6189, 0.0125, 0.7504], ["O", 0.896, 0.4376, 0.7118], ["O", 0.7177, 0.3163, 0.8928], ["La", 0.9711, 0.837, 0.6689], ["O", 0.4019, 0.0696, 0.792], ["La", 0.6111, 0.8461, 0.7198], ["O", 0.9001, 0.8627, 0.9211], ["Si", 0.1661, 0.4882, 0.6442], ["O", 0.334, 0.7496, 0.9043], ["O", 0.4867, 0.6678, 0.6889], ["O", 0.6496, 0.3204, 0.9573], ["La", 0.1994, 0.2102, 0.6665], ["O", 0.313, 0.6193, 0.6311], ["O", 0.6918, 0.5759, 0.8984], ["O", 0.5689, 0.6585, 0.8502], ["La", 0.6459, 0.4241, 0.7289], ["O", 0.8524, 0.212, 0.8097], ["O", 0.5395, 0.8243, 0.8072], ["La", 0.3836, 0.0907, 0.8626], ["O", 0.8081, 0.6545, 0.6345], ["O", 0.1514, 0.8369, 0.6345], ["La", 0.2868, 0.7889, 0.6654], ["O", 0.3051, 0.1173, 0.9601], ["O", 0.5954, 0.0737, 0.8498], ["La", 0.0869, 0.6487, 0.7351], ["O", 0.9846, 0.3044, 0.9033], ["O", 0.1641, 0.1339, 0.7828], ["O", 0.8575, 0.6943, 0.9646], ["O", 0.0154, 0.0192, 0.6354], ["O", 0.9936, 0.9765, 0.9667], ["O", 0.6425, 0.8843, 0.8972], ["La", 0.6909, 0.4611, 0.8573], ["O", 0.4183, 0.0553, 0.9085], ["O", 0.2816, 0.8693, 0.8419], ["O", 0.509, 0.516, 0.9604]]}, "structure_after_r2scan": {"lattice_angstrom": [[9.567, 5.524, 0.0], [-9.567, 5.524, 0.0], [0.0, 0.0, 47.191]], "sites_fractional": [["Ga", 0.0043, 0.5066, 0.5933], ["Ga", 0.1672, 0.8406, 0.5974], ["Ga", 0.009, 0.0035, 0.5983], ["Ga", 0.1678, 0.332, 0.5946], ["Ga", 0.3311, 0.6633, 0.5928], ["Ga", 0.345, 0.1871, 0.5943], ["Ga", 0.485, 0.4745, 0.593], ["Ga", 0.6641, 0.8301, 0.5874], ["Ga", 0.496, 0.9973, 0.5969], ["Ga", 0.6767, 0.3351, 0.5967], ["Ga", 0.836, 0.6701, 0.5967], ["Ga", 0.8342, 0.1676, 0.5879], ["N", 0.1704, 0.6743, 0.5804], ["N", 0.3359, 0.0098, 0.5827], ["N", 0.1687, 0.1688, 0.5809], ["N", 0.3316, 0.4969, 0.5797], ["N", 0.4979, 0.8318, 0.5805], ["N", 0.5174, 0.3332, 0.578], ["N", 0.6576, 0.6576, 0.5826], ["N", 0.8356, 0.9985, 0.5819], ["N", 0.6651, 0.1621, 0.5812], ["N", 0.8378, 0.5046, 0.5814], ["N", 0.9992, 0.8367, 0.5815], ["N", 0.0008, 0.3348, 0.5803], ["Ga", 0.1668, 0.6688, 0.5396], ["Ga", 0.3328, 0.0014, 0.5409], ["Ga", 0.167, 0.1666, 0.5399], ["Ga", 0.333, 0.4995, 0.539], ["Ga", 0.4976, 0.8335, 0.5389], ["Ga", 0.502, 0.3324, 0.5383], ["Ga", 0.6658, 0.6626, 0.5396], ["Ga", 0.8362, 0.0002, 0.5387], ["Ga", 0.6639, 0.1665, 0.5395], ["Ga", 0.8331, 0.5004, 0.5402], ["Ga", 0.0006, 0.8338, 0.5407], ["Ga", 0.0021, 0.3356, 0.5387], ["N", 0.0, 0.5, 0.526], ["N", 0.1667, 0.8333, 0.526], ["N", 0.0, 0.0, 0.526], ["N", 0.1667, 0.3333, 0.526], ["N", 0.3333, 0.6667, 0.526], ["N", 0.3333, 0.1667, 0.526], ["N", 0.5, 0.5, 0.526], ["N", 0.6667, 0.8333, 0.526], ["N", 0.5, 0.0, 0.526], ["N", 0.6667, 0.3333, 0.526], ["N", 0.8333, 0.6667, 0.526], ["N", 0.8333, 0.1667, 0.526], ["Ga", 0.0, 0.5, 0.4845], ["Ga", 0.1667, 0.8333, 0.4845], ["Ga", 0.0, 0.0, 0.4845], ["Ga", 0.1667, 0.3333, 0.4845], ["Ga", 0.3333, 0.6667, 0.4845], ["Ga", 0.3333, 0.1667, 0.4845], ["Ga", 0.5, 0.5, 0.4845], ["Ga", 0.6667, 0.8333, 0.4845], ["Ga", 0.5, 0.0, 0.4845], ["Ga", 0.6667, 0.3333, 0.4845], ["Ga", 0.8333, 0.6667, 0.4845], ["Ga", 0.8333, 0.1667, 0.4845], ["N", 0.1667, 0.6667, 0.4709], ["N", 0.3333, 1.0, 0.4709], ["N", 0.1667, 0.1667, 0.4709], ["N", 0.3333, 0.5, 0.4709], ["N", 0.5, 0.8333, 0.4709], ["N", 0.5, 0.3333, 0.4709], ["N", 0.6667, 0.6667, 0.4709], ["N", 0.8333, 1.0, 0.4709], ["N", 0.6667, 0.1667, 0.4709], ["N", 0.8333, 0.5, 0.4709], ["N", 0.0, 0.8333, 0.4709], ["N", 1.0, 0.3333, 0.4709], ["Ga", 0.1667, 0.6667, 0.4294], ["Ga", 0.3333, 1.0, 0.4294], ["Ga", 0.1667, 0.1667, 0.4294], ["Ga", 0.3333, 0.5, 0.4294], ["Ga", 0.5, 0.8333, 0.4294], ["Ga", 0.5, 0.3333, 0.4294], ["Ga", 0.6667, 0.6667, 0.4294], ["Ga", 0.8333, 1.0, 0.4294], ["Ga", 0.6667, 0.1667, 0.4294], ["Ga", 0.8333, 0.5, 0.4294], ["Ga", 0.0, 0.8333, 0.4294], ["Ga", 1.0, 0.3333, 0.4294], ["N", 0.0, 0.5, 0.4159], ["N", 0.1667, 0.8333, 0.4159], ["N", 0.0, 0.0, 0.4159], ["N", 0.1667, 0.3333, 0.4159], ["N", 0.3333, 0.6667, 0.4159], ["N", 0.3333, 0.1667, 0.4159], ["N", 0.5, 0.5, 0.4159], ["N", 0.6667, 0.8333, 0.4159], ["N", 0.5, 0.0, 0.4159], ["N", 0.6667, 0.3333, 0.4159], ["N", 0.8333, 0.6667, 0.4159], ["N", 0.8333, 0.1667, 0.4159], ["Ga", 0.0, 0.5, 0.3744], ["Ga", 0.1667, 0.8333, 0.3744], ["Ga", 0.0, 0.0, 0.3744], ["Ga", 0.1667, 0.3333, 0.3744], ["Ga", 0.3333, 0.6667, 0.3744], ["Ga", 0.3333, 0.1667, 0.3744], ["Ga", 0.5, 0.5, 0.3744], ["Ga", 0.6667, 0.8333, 0.3744], ["Ga", 0.5, 0.0, 0.3744], ["Ga", 0.6667, 0.3333, 0.3744], ["Ga", 0.8333, 0.6667, 0.3744], ["Ga", 0.8333, 0.1667, 0.3744], ["N", 0.1667, 0.6667, 0.3608], ["N", 0.3333, 1.0, 0.3608], ["N", 0.1667, 0.1667, 0.3608], ["N", 0.3333, 0.5, 0.3608], ["N", 0.5, 0.8333, 0.3608], ["N", 0.5, 0.3333, 0.3608], ["N", 0.6667, 0.6667, 0.3608], ["N", 0.8333, 1.0, 0.3608], ["N", 0.6667, 0.1667, 0.3608], ["N", 0.8333, 0.5, 0.3608], ["N", 0.0, 0.8333, 0.3608], ["N", 1.0, 0.3333, 0.3608], ["H", 0.3333, 1.0, 0.3392], ["H", 0.1667, 0.1667, 0.3392], ["H", 0.3333, 0.5, 0.3392], ["H", 0.5, 0.8333, 0.3392], ["H", 0.6667, 0.6667, 0.3392], ["H", 0.6667, 0.1667, 0.3392], ["H", 0.8333, 0.5, 0.3392], ["H", 0.0, 0.8333, 0.3392], ["H", 1.0, 0.3333, 0.3392], ["Ga", 0.9946, 0.4995, 0.9983], ["Ga", 0.1643, 0.8311, 0.0097], ["Ga", 0.0025, 0.0067, 0.0049], ["Ga", 0.1656, 0.3344, 0.9969], ["Ga", 0.3291, 0.665, 0.9995], ["Ga", 0.3288, 0.1638, 0.9983], ["Ga", 0.499, 0.5034, 0.9989], ["Ga", 0.6722, 0.8354, 0.0018], ["Ga", 0.4998, 0.9969, 0.9982], ["Ga", 0.6609, 0.3316, 0.9973], ["Ga", 0.8328, 0.6664, 0.0023], ["Ga", 0.829, 0.1658, 0.9984], ["N", 0.1628, 0.6633, 0.0147], ["N", 0.3339, 0.9991, 0.0137], ["N", 0.1697, 0.1728, 0.0142], ["N", 0.3298, 0.4996, 0.013], ["N", 0.5011, 0.8315, 0.0128], ["N", 0.4959, 0.3327, 0.0124], ["N", 0.6665, 0.6662, 0.0145], ["N", 0.8325, 0.0037, 0.0153], ["N", 0.6622, 0.1661, 0.0127], ["N", 0.8281, 0.4976, 0.0133], ["N", 0.999, 0.8343, 0.016], ["N", 0.9984, 0.3338, 0.012], ["Ga", 0.1661, 0.6631, 0.0559], ["Ga", 0.3366, 0.0031, 0.0555], ["Ga", 0.1689, 0.1698, 0.055], ["Ga", 0.3325, 0.499, 0.0541], ["Ga", 0.5001, 0.8333, 0.0544], ["Ga", 0.5003, 0.3339, 0.0537], ["Ga", 0.6656, 0.6659, 0.0553], ["Ga", 0.8321, 0.0012, 0.0557], ["Ga", 0.6667, 0.1673, 0.0539], ["Ga", 0.8321, 0.4983, 0.0545], ["Ga", 0.9979, 0.8331, 0.057], ["Ga", 0.0002, 0.3328, 0.0536], ["N", 0.0, 0.5, 0.0686], ["N", 0.1667, 0.8333, 0.0686], ["N", 0.0, 0.0, 0.0686], ["N", 0.1667, 0.3333, 0.0686], ["N", 0.3333, 0.6667, 0.0686], ["N", 0.3333, 0.1667, 0.0686], ["N", 0.5, 0.5, 0.0686], ["N", 0.6667, 0.8333, 0.0686], ["N", 0.5, 0.0, 0.0686], ["N", 0.6667, 0.3333, 0.0686], ["N", 0.8333, 0.6667, 0.0686], ["N", 0.8333, 0.1667, 0.0686], ["Ga", 0.0, 0.5, 0.1101], ["Ga", 0.1667, 0.8333, 0.1101], ["Ga", 0.0, 0.0, 0.1101], ["Ga", 0.1667, 0.3333, 0.1101], ["Ga", 0.3333, 0.6667, 0.1101], ["Ga", 0.3333, 0.1667, 0.1101], ["Ga", 0.5, 0.5, 0.1101], ["Ga", 0.6667, 0.8333, 0.1101], ["Ga", 0.5, 0.0, 0.1101], ["Ga", 0.6667, 0.3333, 0.1101], ["Ga", 0.8333, 0.6667, 0.1101], ["Ga", 0.8333, 0.1667, 0.1101], ["N", 0.1667, 0.6667, 0.1236], ["N", 0.3333, 1.0, 0.1236], ["N", 0.1667, 0.1667, 0.1236], ["N", 0.3333, 0.5, 0.1236], ["N", 0.5, 0.8333, 0.1236], ["N", 0.5, 0.3333, 0.1236], ["N", 0.6667, 0.6667, 0.1236], ["N", 0.8333, 1.0, 0.1236], ["N", 0.6667, 0.1667, 0.1236], ["N", 0.8333, 0.5, 0.1236], ["N", 0.0, 0.8333, 0.1236], ["N", 1.0, 0.3333, 0.1236], ["Ga", 0.1667, 0.6667, 0.1651], ["Ga", 0.3333, 1.0, 0.1651], ["Ga", 0.1667, 0.1667, 0.1651], ["Ga", 0.3333, 0.5, 0.1651], ["Ga", 0.5, 0.8333, 0.1651], ["Ga", 0.5, 0.3333, 0.1651], ["Ga", 0.6667, 0.6667, 0.1651], ["Ga", 0.8333, 1.0, 0.1651], ["Ga", 0.6667, 0.1667, 0.1651], ["Ga", 0.8333, 0.5, 0.1651], ["Ga", 0.0, 0.8333, 0.1651], ["Ga", 1.0, 0.3333, 0.1651], ["N", 0.0, 0.5, 0.1787], ["N", 0.1667, 0.8333, 0.1787], ["N", 0.0, 0.0, 0.1787], ["N", 0.1667, 0.3333, 0.1787], ["N", 0.3333, 0.6667, 0.1787], ["N", 0.3333, 0.1667, 0.1787], ["N", 0.5, 0.5, 0.1787], ["N", 0.6667, 0.8333, 0.1787], ["N", 0.5, 0.0, 0.1787], ["N", 0.6667, 0.3333, 0.1787], ["N", 0.8333, 0.6667, 0.1787], ["N", 0.8333, 0.1667, 0.1787], ["Ga", 0.0, 0.5, 0.2201], ["Ga", 0.1667, 0.8333, 0.2201], ["Ga", 0.0, 0.0, 0.2201], ["Ga", 0.1667, 0.3333, 0.2201], ["Ga", 0.3333, 0.6667, 0.2201], ["Ga", 0.3333, 0.1667, 0.2201], ["Ga", 0.5, 0.5, 0.2201], ["Ga", 0.6667, 0.8333, 0.2201], ["Ga", 0.5, 0.0, 0.2201], ["Ga", 0.6667, 0.3333, 0.2201], ["Ga", 0.8333, 0.6667, 0.2201], ["Ga", 0.8333, 0.1667, 0.2201], ["N", 0.1667, 0.6667, 0.2337], ["N", 0.3333, 1.0, 0.2337], ["N", 0.1667, 0.1667, 0.2337], ["N", 0.3333, 0.5, 0.2337], ["N", 0.5, 0.8333, 0.2337], ["N", 0.5, 0.3333, 0.2337], ["N", 0.6667, 0.6667, 0.2337], ["N", 0.8333, 1.0, 0.2337], ["N", 0.6667, 0.1667, 0.2337], ["N", 0.8333, 0.5, 0.2337], ["N", 0.0, 0.8333, 0.2337], ["N", 1.0, 0.3333, 0.2337], ["H", 0.3333, 1.0, 0.2553], ["H", 0.1667, 0.1667, 0.2553], ["H", 0.3333, 0.5, 0.2553], ["H", 0.5, 0.8333, 0.2553], ["H", 0.6667, 0.6667, 0.2553], ["H", 0.6667, 0.1667, 0.2553], ["H", 0.8333, 0.5, 0.2553], ["H", 0.0, 0.8333, 0.2553], ["H", 1.0, 0.3333, 0.2553], ["O", 0.1262, 0.0857, 0.843], ["O", 0.8689, 0.484, 0.8433], ["O", 0.1321, 0.278, 0.7075], ["O", 0.3039, 0.4904, 0.8002], ["O", 0.7472, 0.0888, 0.702], ["O", 0.0812, 0.7114, 0.7967], ["O", 0.3085, 0.6748, 0.9616], ["O", 0.1401, 0.3499, 0.6329], ["Si", 0.0846, 0.1738, 0.8642], ["La", 0.8232, 0.2682, 0.8631], ["O", 0.4361, 0.9681, 0.6974], ["La", 0.8042, 0.2679, 0.7365], ["Si", 0.8172, 0.7883, 0.7475], ["O", 0.9919, 0.5284, 0.9609], ["O", 0.7047, 0.3255, 0.6341], ["La", 0.1284, 0.9535, 0.8007], ["La", 0.8119, 0.5277, 0.9282], ["O", 0.1748, 0.9375, 0.7502], ["La", 0.6397, 0.1511, 0.928], ["O", 0.2427, 0.6447, 0.8456], ["O", 0.4802, 0.9779, 0.9597], ["La", 0.0579, 0.3128, 0.7984], ["O", 0.668, 0.335, 0.7641], ["O", 0.3958, 0.3286, 0.7422], ["La", 0.6236, 0.1324, 0.6694], ["La", 0.4091, 0.3439, 0.7924], ["O", 0.3065, 0.6975, 0.7417], ["La", 0.6731, 0.7495, 0.807], ["O", 0.6452, 0.7152, 0.749], ["La", 0.4559, 0.8696, 0.8645], ["La", 0.5835, 0.1002, 0.8005], ["O", 0.1916, 0.2227, 0.8916], ["La", 0.7763, 0.8428, 0.8789], ["O", 0.4242, 0.4413, 0.6859], ["O", 0.1832, 0.0522, 0.6926], ["La", 0.1383, 0.5316, 0.9258], ["O", 0.166, 0.326, 0.9575], ["La", 0.8482, 0.5041, 0.7942], ["La", 0.9763, 0.1535, 0.929], ["O", 0.8485, 0.7553, 0.8404], ["La", 0.0806, 0.0863, 0.7356], ["O", 0.0335, 0.5142, 0.632], ["O", 0.4334, 0.361, 0.8461], ["La", 0.2668, 0.9037, 0.9357], ["O", 0.0307, 0.6592, 0.9049], ["La", 0.3732, 0.3356, 0.9328], ["La", 0.3316, 0.4994, 0.8593], ["La", 0.8607, 0.5147, 0.6677], ["O", 0.1742, 0.5237, 0.6778], ["O", 0.8511, 0.661, 0.7515], ["La", 0.2908, 0.6942, 0.7951], ["O", 0.4916, 0.9635, 0.6341], ["O", 0.8123, 0.148, 0.9602], ["O", 0.3473, 0.5185, 0.9088], ["O", 0.7339, 0.6155, 0.6864], ["O", 0.7125, 0.8375, 0.9628], ["O", 0.0135, 0.4483, 0.7645], ["La", 0.4052, 0.102, 0.7338], ["O", 0.8797, 0.8771, 0.7182], ["O", 0.3888, 0.3367, 0.6228], ["O", 0.0929, 0.3117, 0.8485], ["O", 0.8829, 0.8965, 0.7743], ["La", 0.068, 0.7024, 0.857], ["La", 0.3002, 0.4961, 0.7201], ["O", 0.9241, 0.0924, 0.8755], ["La", 0.501, 0.7303, 0.9324], ["O", 0.6414, 0.5301, 0.8044], ["O", 0.0694, 0.7251, 0.6878], ["O", 0.6012, 0.2684, 0.7024], ["Si", 0.8615, 0.8515, 0.953], ["La", 0.5683, 0.62, 0.6606], ["O", 0.5764, 0.0516, 0.7517], ["O", 0.8764, 0.4717, 0.7134], ["O", 0.6831, 0.3457, 0.8926], ["La", 0.9862, 0.8639, 0.6703], ["O", 0.3775, 0.1185, 0.7965], ["La", 0.5733, 0.8775, 0.725], ["O", 0.8994, 0.891, 0.9205], ["Si", 0.1631, 0.498, 0.6447], ["O", 0.3289, 0.7735, 0.9071], ["O", 0.4808, 0.7255, 0.6868], ["O", 0.6555, 0.3323, 0.9585], ["La", 0.2314, 0.2397, 0.6669], ["O", 0.3123, 0.6255, 0.6312], ["O", 0.6896, 0.6187, 0.9006], ["O", 0.5578, 0.7082, 0.8527], ["La", 0.6337, 0.4699, 0.7271], ["O", 0.8244, 0.2473, 0.8086], ["O", 0.5199, 0.8608, 0.8066], ["La", 0.3651, 0.1347, 0.862], ["O", 0.8192, 0.678, 0.6343], ["O", 0.1631, 0.85, 0.635], ["La", 0.2958, 0.7967, 0.6676], ["O", 0.3083, 0.1359, 0.9603], ["O", 0.5779, 0.1124, 0.8507], ["La", 0.0743, 0.6796, 0.7367], ["O", 0.9271, 0.3185, 0.9089], ["O", 0.1415, 0.1773, 0.781], ["O", 0.861, 0.7113, 0.9636], ["O", 0.0249, 0.0375, 0.6357], ["O", 0.9907, 0.9917, 0.9667], ["O", 0.635, 0.9386, 0.9007], ["La", 0.67, 0.5043, 0.8588], ["O", 0.3999, 0.072, 0.9066], ["O", 0.261, 0.9127, 0.8443], ["O", 0.4988, 0.5234, 0.9607]]}, "definitions": "The barrier for holes is the channel's valence edge less the insulator's, and that for electrons is the insulator's conduction edge less the channel's. By our own rule, the glass's valence edge passes over one filled level for every 20 anions, which in oxides usually puts it 0.2 to 0.7 eV under the highest, and with nitrogen can put it further. Its conduction edge passes over up to as many empty levels that are spread over fewer than ten atoms.", "run_times": ["r²SCAN and HSE06 on the channel's crystal (4 atoms): 11 s on 16 vCPUs (Intel Xeon).", "melt, quench and vibrations of the glass with PET-MAD, 6 runs (97 atoms): 786 to 857 s each on 4 vCPUs (Intel Xeon).", "r²SCAN relaxation of the glass in the DFT code, 6 runs (97 atoms): 129 to 767 s each on 16 vCPUs (AMD EPYC, Intel Xeon).", "levels of the glass in the DFT code, once with HSE06 and twice with dielectric-dependent PBE0, 6 runs (97 atoms): 252 to 488 s each on 16 vCPUs (AMD EPYC, Intel Xeon).", "melt and quench of the insulator on the channel with PET-MAD, 10 runs (274 atoms): 619 to 1,466 s each on 16 vCPUs (AMD EPYC, Intel Xeon).", "r²SCAN relaxation of the stack in the DFT code, 10 runs (364 atoms): 584 to 950 s each on 16 vCPUs (AMD EPYC, Intel Xeon)."]}